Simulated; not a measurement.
{"formula": "NbAgAu2", "space_group": "P4/mmm", "property": "orbital make-up of the electronic states", "method": {"name": "r²SCAN, with Löwdin's projections of the states", "program": "our DFT code", "known_error": "In our tests on 61 crystals, our DFT code and VASP agreed within 0.05 eV on a centre and 1 point on a share nine times in ten, but another choice of orbitals often changes a share by 10 to 60% of itself, and typically moves a centre by 0.1 eV, or by 0.3 for an early metal's d and 0.7 for a metal's p."}, "notes": ["Our DFT code projects the states on free atoms' orbitals, made orthogonal by Löwdin's method, and our own script averages over energy, so counts and shares are approximate.", "A shell's centre is the mean energy of the middle 80% of its filled states, over all its element's atoms, and its marks are the means around their 10% and 90% points. Its count includes its share of the bonds, so a formally empty shell has one too.", "Energies are from the Fermi level, and states are counted down to −12 eV, or −17 for Nb 4d. A shell may have gaps between its marks, so its centre is a mean and needn't be a level. Weight in a distant band can pull a mark far out, and the centre too.", "Densities of states are of both spins, and are converged to about 5%, except beside narrow peaks and in dips. Those at the Fermi level are averaged over about 0.1 eV, so beside a steep edge they take in its tail.", "The rest of the states lies in shells that aren't named, such as most elements' outer s, or in no orbital, as between the atoms. Most metals' empty p shells aren't projected on, so their neighbours' counts and shares take in part of that weight.", "These states are calculated without spin–orbit coupling, which would split Au 5d."], "structure": {"cell": {"a": 2.903, "c": 8.25}, "sites": [["Nb", "1a", 0, 0, 0], ["Ag", "1b", 0, 0, 0.5], ["Au", "2h", 0.5, 0.5, 0.2458]], "relaxed_in": "r²SCAN", "starting_structure": "a calculated one from the Alexandria database"}, "values": {"filled_shells": {"Nb 4d": {"electrons_per_atom": 4.3, "centre_eV": -2.39, "lower_mark_eV": -6.1, "upper_mark_eV": -0.4}, "Ag 4d": {"electrons_per_atom": 9.9, "centre_eV": -4.55, "lower_mark_eV": -6.3, "upper_mark_eV": -3.3}, "Au 5d": {"electrons_per_atom": 9.6, "centre_eV": -4.99, "lower_mark_eV": -6.5, "upper_mark_eV": -3.0}}, "states_at_the_fermi_level_per_eV_per_atom": 0.59, "mean_states_per_eV_per_atom_in_ranges_from_the_fermi_level": {"−1.5 to 0 eV": 0.55, "−0.3 to 0 eV": 0.56, "0 to 0.3 eV": 0.64, "0 to 1.5 eV": 0.5}, "shares_at_the_fermi_level_percent": {"Nb 4d": 56, "Au 5d": 13, "Ag 4d": 2, "the rest": 28}, "states_at_the_fermi_level_per_eV_per_atom_of_its_element": {"Nb 4d": 1.33, "Ag 4d": 0.053, "Au 5d": 0.16}}, "ground_state": {"method": "r²SCAN", "program": "our DFT code", "energy_above_hull_meV_per_atom": 19, "magnetic_order": "none"}, "notes_on_the_results": {"notes": ["Within 1.5 eV of the Fermi level the density of states, per eV and atom and averaged over about 0.1 eV, is highest (0.69) at the lower end of that range. Within 1.5 eV of the Fermi level it is lowest (0.38) at +0.75 eV."]}, "run_times": {"this_property": ["Our DFT code, r²SCAN single point with density of states (4 atoms, 720 k-points, 4,232-point k-mesh for the density of states): 18 s on 4 vCPUs (AMD EPYC)."]}}